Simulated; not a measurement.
{"material": "amorphous La₀.₆Al₀.₄O₁.₅ on 4H-SiC", "family": "amorphous insulators on GaN and silicon carbide", "design": {"channel": "4H-SiC", "host": "La", "guest": "Al", "share": 0.4, "nitrogen": 0}, "what": "one cell of amorphous La₀.₆Al₀.₄O₁.₅", "formula": "Al16La24O60", "method": "Quenched from the melt with the learned potential PET-MAD, which also gave the vibrations, and relaxed with its cell in r²SCAN (our DFT code). The gap with vibrations is from one snapshot, so its difference from the gap at rest is noisy. A gap is at Γ. It passes over one filled level for every 20 anions, and up to as many empty ones that are spread over fewer than ten atoms. The optical permittivity is from r²SCAN in VASP.", "check_against_measurements": {"summary": "Barriers for holes were compared with 18 photoemission values from three groups, mostly of simple oxides on GaN. A change of insulator within one group's values was 0.63 eV off, against 1.03 eV for predicting no change, but among the metal oxides alone it was hardly better than predicting no change. Barriers for electrons failed the same check (1.6 eV off, no better than no change), and oxynitrides, the interface's own dipole and the other properties are unchecked.", "properties": {"barrier for holes": {"bar": "missed, with an error in a change of 0.63 eV, where 0.5 was allowed and predicting no change gives 1.03", "least_change_taken_as_resolved": "0.65 eV"}}, "failed": {"barrier for electrons": "an error in a change of 1.63 eV, against a bar of 0.50 and 1.60 for predicting no change"}}, "known_limit": "Against 12 measured cases on GaN and SiC, ten of this method's conduction edges were within about 0.8 eV, as often high as low. MgO's was about 3 eV too low, and that of an oxide of Al and Ti 1.5 eV too high. So a change in the barrier for electrons between insulators was no better than predicting none.", "caveats": ["By our own rule, a cell is partly crystallised if its cations' strongest Bragg peak is over half a perfect crystal's. Glassy ones have 0.15 to 0.4 of it, and some lie between.", "The hybrid's gaps of these glasses can miss those of real films by about 2 eV either way. Silica's is 9.9 eV against a measured 8.9 (Afanas'ev and Stesmans, 2000), and MgO's barriers on GaN are 2.3 eV for holes and 0.1 for electrons, against a measured 1.2 and 2.8 (Supardan and colleagues, 2019)."], "quench_ps": 14.1, "partly_crystallised": false, "density_g_cm3": 5.048, "optical_permittivity_zz": 3.596, "gap_ev": {"r2scan": 4.144, "hse06": 5.16, "dielectric_dependent_pbe0": 6.144, "dielectric_dependent_pbe0_with_vibrations": 5.96}, "cations": {"Al": {"anions_around": 4.188, "median_bond_angstrom": 1.777}, "La": {"anions_around": 6.708, "median_bond_angstrom": 2.468}}, "largest_force_left_ev_angstrom": 0.054, "structure_from_learned_potential": {"lattice_angstrom": [[11.591, 0.0, 0.0], [0.0, 11.591, 0.0], [0.0, 0.0, 11.591]], "sites_fractional": [["O", 0.0872, 0.7854, 0.7721], ["Al", 0.705, 0.1796, 0.1394], ["La", 0.5435, 0.7268, 0.796], ["O", 0.0386, 0.9133, 0.3629], ["Al", 1.0, 0.7714, 0.317], ["O", 0.6506, 0.084, 0.2407], ["La", 0.3613, 0.5107, 0.8974], ["Al", 0.5884, 0.499, 0.6431], ["O", 0.3608, 0.0407, 0.3354], ["La", 0.186, 0.2214, 0.0798], ["La", 0.6906, 0.0488, 0.6241], ["O", 0.6654, 0.8498, 0.6935], ["O", 0.726, 0.5786, 0.3052], ["O", 0.7744, 0.4811, 0.9876], ["O", 0.7191, 0.2458, 0.5361], ["La", 0.9054, 0.3624, 0.0957], ["O", 0.4924, 0.4483, 0.2661], ["O", 0.0655, 0.2041, 0.9213], ["La", 0.0586, 0.6449, 0.6173], ["O", 0.0539, 0.2897, 0.2267], ["O", 0.6108, 0.1809, 0.7613], ["Al", 0.2435, 0.6572, 0.1746], ["O", 0.3533, 0.2341, 0.223], ["O", 0.3721, 0.9296, 0.5349], ["O", 0.8496, 0.1552, 0.1057], ["O", 0.3339, 0.0879, 0.0107], ["O", 0.4077, 0.9899, 0.8145], ["O", 0.7113, 0.3173, 0.2055], ["O", 0.5813, 0.0526, 0.458], ["La", 0.9854, 0.1164, 0.3046], ["La", 0.4392, 0.1946, 0.8615], ["La", 0.5994, 0.2749, 0.3964], ["O", 0.8666, 0.9998, 0.7338], ["O", 0.9273, 0.5269, 0.209], ["O", 0.8729, 0.7587, 0.611], ["O", 0.2857, 0.3593, 0.3771], ["La", 0.0566, 0.8747, 0.0764], ["O", 0.3691, 0.3923, 0.0659], ["Al", 0.3496, 0.9469, 0.9476], ["La", 0.0932, 0.3622, 0.8061], ["O", 0.6603, 0.7831, 0.4456], ["O", 0.8977, 0.9172, 0.9762], ["O", 0.5364, 0.4372, 0.5148], ["La", 0.8755, 0.8005, 0.8172], ["Al", 0.3524, 0.3999, 0.2269], ["O", 0.4642, 0.5332, 0.7229], ["La", 0.7228, 0.9103, 0.3172], ["La", 0.5567, 0.6228, 0.3729], ["Al", 0.0786, 0.5789, 0.9734], ["O", 0.1522, 0.812, 0.5419], ["La", 0.58, 0.4167, 0.0803], ["La", 0.2421, 0.875, 0.3808], ["O", 0.1675, 0.1494, 0.4109], ["Al", 0.7213, 0.7583, 0.5823], ["O", 0.1343, 0.7405, 0.2444], ["O", 0.2009, 0.5414, 0.523], ["La", 0.3287, 0.4051, 0.5802], ["La", 0.4651, 0.0608, 0.1619], ["O", 0.736, 0.6584, 0.8519], ["O", 0.3736, 0.727, 0.2114], ["O", 0.1561, 0.5767, 0.8363], ["O", 0.2144, 0.8798, 0.9356], ["La", 0.2588, 0.9137, 0.6955], ["Al", 0.6716, 0.3083, 0.8148], ["O", 0.8181, 0.9838, 0.466], ["O", 0.3987, 0.1974, 0.4917], ["Al", 0.435, 0.0483, 0.4709], ["O", 0.9271, 0.5011, 0.7552], ["La", 0.8945, 0.1058, 0.905], ["Al", 0.795, 0.5161, 0.8344], ["La", 0.106, 0.4508, 0.3568], ["Al", 0.303, 0.2018, 0.3664], ["Al", 0.1125, 0.1795, 0.5509], ["Al", 0.4859, 0.7476, 0.1058], ["O", 0.2446, 0.5152, 0.2212], ["O", 0.8176, 0.2844, 0.8496], ["O", 0.6133, 0.761, 0.1886], ["O", 0.4516, 0.8811, 0.0386], ["Al", 0.8668, 0.5514, 0.3476], ["O", 0.6408, 0.633, 0.6073], ["O", 0.2004, 0.6651, 0.0258], ["La", 0.7919, 0.6628, 0.1024], ["O", 0.9045, 0.4373, 0.4389], ["O", 0.9662, 0.678, 0.9866], ["O", 0.1435, 0.0668, 0.6449], ["O", 0.5843, 0.188, 0.0449], ["Al", 0.2003, 0.7339, 0.8697], ["O", 0.1215, 0.3216, 0.6022], ["O", 0.074, 0.4329, 0.0027], ["O", 0.9654, 0.1644, 0.5158], ["O", 0.9667, 0.655, 0.4056], ["La", 0.9782, 0.9476, 0.5703], ["O", 0.8916, 0.8011, 0.2153], ["O", 0.1036, 0.0524, 0.1545], ["La", 0.8745, 0.3344, 0.5983], ["O", 0.3392, 0.7304, 0.8086], ["O", 0.2975, 0.3422, 0.7939], ["O", 0.5503, 0.3662, 0.8895], ["O", 0.7008, 0.4351, 0.7272], ["O", 0.504, 0.6351, 0.0024]]}, "structure_after_r2scan": {"lattice_angstrom": [[11.537, 0.294, 0.016], [0.294, 11.456, -0.221], [0.016, -0.221, 11.773]], "sites_fractional": [["O", 0.0924, 0.7757, 0.7565], ["Al", 0.7164, 0.1723, 0.1501], ["La", 0.5438, 0.7736, 0.8287], ["O", 0.0329, 0.924, 0.363], ["Al", 0.9996, 0.7814, 0.3134], ["O", 0.6497, 0.0965, 0.2563], ["La", 0.368, 0.5056, 0.8963], ["Al", 0.5699, 0.5201, 0.6441], ["O", 0.3859, 0.0352, 0.3239], ["La", 0.1849, 0.2146, 0.0784], ["La", 0.702, 0.0704, 0.631], ["O", 0.6647, 0.876, 0.7117], ["O", 0.7248, 0.5901, 0.2864], ["O", 0.7814, 0.4687, 0.9787], ["O", 0.7248, 0.2545, 0.5191], ["La", 0.9121, 0.3637, 0.1042], ["O", 0.4968, 0.4423, 0.2662], ["O", 0.0294, 0.2178, 0.9393], ["La", 0.0463, 0.6423, 0.5998], ["O", 0.0606, 0.2905, 0.2318], ["O", 0.556, 0.211, 0.7126], ["Al", 0.2505, 0.6594, 0.1777], ["O", 0.3585, 0.2259, 0.2123], ["O", 0.3708, 0.9294, 0.5202], ["O", 0.8649, 0.1479, 0.1268], ["O", 0.3331, 0.0811, 0.0062], ["O", 0.4104, 0.9622, 0.8157], ["O", 0.714, 0.3188, 0.2024], ["O", 0.5917, 0.0275, 0.4734], ["La", 0.9867, 0.1208, 0.3066], ["La", 0.4395, 0.1903, 0.8668], ["La", 0.5978, 0.2862, 0.3871], ["O", 0.8792, 0.9965, 0.7425], ["O", 0.9356, 0.5325, 0.2133], ["O", 0.8543, 0.7443, 0.6233], ["O", 0.2908, 0.3554, 0.3683], ["La", 0.0499, 0.8799, 0.0777], ["O", 0.3841, 0.3871, 0.0654], ["Al", 0.3361, 0.9386, 0.9433], ["La", 0.089, 0.362, 0.8156], ["O", 0.6563, 0.7656, 0.4618], ["O", 0.8909, 0.926, 0.9756], ["O", 0.5539, 0.4722, 0.5015], ["La", 0.8823, 0.801, 0.8192], ["Al", 0.3594, 0.3937, 0.2212], ["O", 0.4395, 0.4886, 0.7077], ["La", 0.7125, 0.91, 0.3424], ["La", 0.5486, 0.6242, 0.367], ["Al", 0.0899, 0.581, 0.9869], ["O", 0.1558, 0.8035, 0.5261], ["La", 0.5886, 0.4229, 0.0781], ["La", 0.2379, 0.8971, 0.3693], ["O", 0.1845, 0.1381, 0.4105], ["Al", 0.701, 0.7648, 0.6042], ["O", 0.1356, 0.746, 0.2438], ["O", 0.1872, 0.5227, 0.5238], ["La", 0.3244, 0.3853, 0.5786], ["La", 0.482, 0.0486, 0.1484], ["O", 0.7392, 0.6716, 0.8753], ["O", 0.3789, 0.7279, 0.2198], ["O", 0.158, 0.5713, 0.847], ["O", 0.2012, 0.8767, 0.9301], ["La", 0.2686, 0.8888, 0.6777], ["Al", 0.6449, 0.3161, 0.7764], ["O", 0.821, 0.9818, 0.4804], ["O", 0.4111, 0.1972, 0.4773], ["Al", 0.4458, 0.0424, 0.4655], ["O", 0.9184, 0.4913, 0.7598], ["La", 0.8656, 0.113, 0.909], ["Al", 0.7861, 0.5233, 0.8369], ["La", 0.1097, 0.4593, 0.3465], ["Al", 0.3131, 0.1958, 0.355], ["Al", 0.1234, 0.1687, 0.5496], ["Al", 0.4863, 0.7485, 0.1129], ["O", 0.2534, 0.5171, 0.2214], ["O", 0.7816, 0.2409, 0.7729], ["O", 0.6105, 0.7958, 0.1839], ["O", 0.4418, 0.8669, 0.0282], ["Al", 0.8634, 0.5659, 0.3457], ["O", 0.5995, 0.6662, 0.6565], ["O", 0.2122, 0.6643, 0.0318], ["La", 0.7919, 0.6757, 0.0997], ["O", 0.906, 0.4596, 0.444], ["O", 0.9747, 0.6858, 0.9925], ["O", 0.1527, 0.0496, 0.6343], ["O", 0.6189, 0.1549, 0.0345], ["Al", 0.1985, 0.7281, 0.8624], ["O", 0.1353, 0.3053, 0.618], ["O", 0.081, 0.4354, 0.0149], ["O", 0.9757, 0.1648, 0.5134], ["O", 0.9588, 0.674, 0.4025], ["La", 0.9834, 0.9437, 0.5747], ["O", 0.8892, 0.8116, 0.2143], ["O", 0.1221, 0.0462, 0.1655], ["La", 0.8743, 0.3405, 0.5934], ["O", 0.3442, 0.7184, 0.8138], ["O", 0.289, 0.3241, 0.8273], ["O", 0.5534, 0.3594, 0.8918], ["O", 0.6866, 0.4552, 0.7282], ["O", 0.5183, 0.6252, 0.0219]]}, "run_times": ["r²SCAN and HSE06 on the channel's crystal in our DFT code (8 atoms): 8 s on 16 vCPUs (Intel Xeon).", "melt, quench and vibrations of the glass with PET-MAD, 6 runs (100 atoms): 806 to 864 s each on 4 vCPUs (Intel Xeon).", "r²SCAN relaxation of the glass in our DFT code, 6 runs (100 atoms): 93 to 363 s each on 16 vCPUs (AMD EPYC, Intel Xeon).", "levels of the glass in our DFT code, once with HSE06 and twice with dielectric-dependent PBE0, 6 runs (100 atoms): 216 to 385 s each on 16 vCPUs (AMD EPYC).", "melt and quench of the insulator on the channel with PET-MAD, 10 runs (275 atoms): 606 to 1,588 s each on 16 vCPUs (AMD EPYC, Intel Xeon).", "r²SCAN relaxation of the stack in our DFT code, 10 runs (371 atoms): 227 to 747 s each on 16 vCPUs (AMD EPYC, Intel Xeon)."]}